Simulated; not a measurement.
{"formula": "RuAl0.733Ga0.267", "space_group": "Pm-3m", "property": "random alloy", "of": {"alloy": "RuAl1-xGax", "x": 0.267}, "method": {"name": "r²SCAN on a special quasirandom cell of 60 atoms, at 0 K and without the entropy of mixing", "program": "The DFT code, and icet 4.0 for the arrangement", "known_error": "We have no test on such alloys, and in our tests on eight alloys of two metals, the mixing energy missed the measured or fitted one by 17 meV per atom on average, and by 48 in Cu–Au."}, "notes": ["Neither end member was found to have moments, and the cell was calculated without spin.", "The distances are means over each shared site's 8 nearest atoms.", "The formation energy is relative to hcp Ru, fcc Al and α-Ga.", "Our list of phases has no other structure of this formula, so none was compared."], "structure": {"cell": {"a": 2.986}, "sites": [["Ru", "1a", 0, 0, 0], [{"Al": 0.733, "Ga": 0.267}, "1b", 0.5, 0.5, 0.5]], "relaxed_in": "r²SCAN", "starting_structure": "one between the relaxed RuAl and RuGa, both begun in the structure of RuAl, which is a measured one from the Crystallography Open Database"}, "values": {"mixing_energy_meV_per_atom": -4.9, "interaction_parameter_eV_per_shared_site": -0.05, "formation_energy_eV_per_atom": -0.614, "density_g_per_cm3": 8.7, "volume_Å3_per_atom": 13.31, "volume_above_vegards_law_percent": 0.0, "mean_nearest_neighbour_distances_Å": {"Ru–Al": 2.59, "Ru–Ga": 2.58}}, "ground_state": {"method": "r²SCAN", "program": "dft", "energy_above_hull_meV_per_atom": 0}, "notes_on_the_results": {"notes": ["Among measured and predicted phases the hull is of Ru3GaAl2 (Cmmm) and Ru6GaAl5 (Immm), and lies 5 meV per atom below the end members in this structure, from which the mixing energy is taken.", "The mixing energy takes the end members on the cell's own k-points, and would be −5.3 meV per atom with them on their usual meshes. In our tests on small cells of metals, the k-points left errors of up to 4 meV per atom in the mixing energy.", "The structure is the supercell's average, in RuAl's symmetry, and the atoms lie up to 0.04 Å from its sites. A learned potential took the relaxation's first steps, and DFT finished it."]}, "run_times": {"this_property": ["r²SCAN single point, 18 runs: from 1 s (2 atoms, 2,048 k-points, light settings) to 34 s (2 atoms, 4,200 k-points) on 4 vCPUs, summing to 2.5 min.", "r²SCAN single point (60 atoms, 140 k-points): 7.5 min on 16 vCPUs (AMD EPYC).", "r²SCAN relaxation, 6 runs (2 atoms): from 3 s (3,456 k-points, 3 steps) to 62 s (8,788 k-points, spin-polarised, 4 steps) on 4 vCPUs, summing to 1.9 min.", "r²SCAN relaxation (60 atoms, 60 k-points, 4 steps): 11 min on 16 vCPUs (AMD EPYC).", "r²SCAN single point with band energies, 2 runs (2 atoms, bands at 288 k-points): 2 s (1,458 k-points) and 5 s (13×13×13 k-mesh) on 4 vCPUs.", "The learned potential PET-MAD, first guess at the structure, which DFT may not use (2 atoms): 8 s on 4 vCPUs (AMD EPYC).", "The learned potential PET-MAD, relaxations of the shaken end members, with the choice of their supercell (60 atoms): 23 s on 4 vCPUs (Intel Xeon).", "icet and the learned potential PET-MAD, search for a special quasirandom structure, and its relaxation to start DFT from (60 atoms): 20 s on 4 vCPUs (Intel Xeon).", "Together these used 5.3 vCPU-hours.", "Its runs, timed or not, include those on its pure end members."]}}